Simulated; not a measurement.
{"formula": "NaUO3Cl", "space_group": "P2_1/m", "property": "one free layer's structure and bands, and the energy to peel it off the crystal", "method": {"name": "r²SCAN+rVV10, with HSE06 for the gap that is marked so", "program": "dft", "known_error": "In our tests its exfoliation energies lay within the wide scatter of measurements for three crystals and 35% under the one measurement for a fourth, the gaps of 11 monolayers were on average a fifth narrower than tunnelling spectra give on a substrate (which itself narrows them), and the ionisation energies of three dichalcogenides were within 0.15 eV of the usual values on a substrate, so that with the narrow gaps their affinities came out 0.4 to 0.6 eV too large, while wide-gap BN's ionisation energy was 1.5 eV too small. Those tests were all without HSE06."}, "notes": ["X lies along the layer's a, and Y along its b.", "The layer's other figures leave out spin–orbit coupling.", "The shortest contact between the crystal's layers is O–Cl.", "The layer was relaxed with about 14 Å of vacuum between its images, keeping its symmetry, and wasn't tested for distortions or unstable vibrations. Its cell is converged to about 0.3% by its stress, with any steps made between relaxations in fixed cells.", "The space group and the ground state are the bulk crystal's, as are the sizes of the errors in the later notes, though their warnings about the method hold for the layer too.", "The remaining notes are on the crystal's structure and ground state.", "Where empty 5f levels set the gap, that in r²SCAN+rVV10 can be far narrower than a hybrid functional's, and we haven't tested it against measurement.", "With spin–orbit coupling a gap in r²SCAN+rVV10 is usually too narrow, so it needn't be nearer the real one than the gap without."], "caution": "Some of these results are doubtful; see the notes after them.", "values": {"exfoliation_energy_meV_per_Å2": 11.6, "exfoliation_energy_meV_per_atom": 24, "exfoliation_energy_from_a_better_stacking_meV_per_Å2": 14.6, "layer_band_gap_eV": 2.28, "layer_gap_is_direct": null, "layer_least_direct_gap_eV": 2.33, "layer_least_direct_gap_at": "a point 0.2 of the way from Γ to X", "layer_band_gap_hse06_eV": 3.87, "layer_band_gap_with_spin_orbit_eV": 1.81, "layer_ionisation_energy_eV": 7.79, "layer_electron_affinity_eV": 5.51, "layer_magnetic_order": "none", "layer_thickness_between_outermost_nuclei_Å": 6.65, "layer_strain_when_freed_percent": {"least": -0.2, "greatest": -0.1}, "layer_spacing_in_the_crystal_Å": 8.65, "shortest_contact_between_layers_Å": 3.29}, "structure": {"free_layer": {"layer_group_in_its_standard_setting": "p2_1/m11", "cell": {"a": 4.004, "b": 6.137, "gamma": 90.0}, "columns": ["element", "x", "y", "height_Å"], "atoms": [["Na", 0.25, 0.8983, -1.579], ["Na", 0.75, 0.1017, 1.579], ["U", 0.75, 0.4142, -1.509], ["U", 0.25, 0.5858, 1.509], ["O", 0.75, 0.69, -2.184], ["O", 0.75, 0.1328, -0.878], ["O", 0.25, 0.495, -0.747], ["O", 0.75, 0.505, 0.747], ["O", 0.25, 0.8672, 0.878], ["O", 0.25, 0.31, 2.184], ["Cl", 0.25, 0.2594, -3.326], ["Cl", 0.75, 0.7406, 3.326]], "relaxed_in": "r²SCAN+rVV10"}, "bulk_crystal": {"cell": {"a": 6.15, "b": 4.009, "c": 8.674, "beta": 94.12}, "sites": [["Na", "2e", 0.118, 0.25, 0.1841], ["U", "2e", 0.3981, 0.25, 0.8262], ["O", "2e", 0.1237, 0.25, 0.8974], ["O", "2e", 0.5156, 0.25, 0.0859], ["O", "2e", 0.6678, 0.25, 0.7525], ["Cl", "2e", 0.7736, 0.25, 0.3866]], "relaxed_in": "r²SCAN+rVV10", "starting_structure": "a calculated one, made by putting other elements into a structure from the Materials Project or the Crystallography Open Database and relaxing it with the learned potential PET-OMat"}}, "ground_state": {"method": "r²SCAN+rVV10", "program": "dft", "energy_above_hull_meV_per_atom": 22, "magnetic_order": "none"}, "notes_on_the_results": {"notes": ["By an estimate from runs of rigid layers, the crystal would gain 3.0 meV/Å² by sliding its layers to another stacking.", "The layer's gap comes out indirect, with its valence top at Γ and its conduction bottom at a point 0.4 of the way from Γ to X, but by under 0.1 eV, too little for the method to settle.", "In HSE06, by the DFT code, at the same positions and without spin–orbit coupling, the layer's gap is 3.87 eV, indirect by 0.11 eV. Spin–orbit coupling, which is left out, may narrow this gap, as it does those of UO₃'s forms by 0.4 to 1.0 eV (Wei et al., 2025). Without it, HSE06's gaps for four of those are 0.3 to 1.3 eV wider than the measured ones. A uranyl group also absorbs light from about 2.5 eV (Skrodzki et al., 2018, Sci. Rep. 8, 11629), by an excitation within the group, which a band gap leaves out. The crystal's gap in HSE06 is 3.78 eV.", "In the DFT code's r²SCAN+rVV10, the layer's gap is 1.81 eV with spin–orbit coupling and 2.28 eV without."]}, "run_times": {"this_property": ["r²SCAN+rVV10 single point, 18 runs (12 atoms): from 18 s to 51 s (both of those: 96 k-points) on 4 vCPUs (Intel Xeon), summing to 8.2 min.", "r²SCAN+rVV10 single point, 29 runs (12 atoms, 96 k-points): 4 to 14 s each on 16 vCPUs, summing to 3.7 min.", "r²SCAN+rVV10 relaxation in a fixed cell, 4 runs (12 atoms, 24 k-points, cell with vacuum): from 10 s to 18 s (both of those: 6 steps) on 16 vCPUs (Intel Xeon), summing to 62 s.", "r²SCAN+rVV10 single point with band energies, 4 runs (12 atoms, cell with vacuum): from 5 s (24 k-points, bands at 26 k-points) to 8 s (24 k-points, bands at 54 k-points) on 16 vCPUs (AMD EPYC), summing to 27 s.", "HSE06 single point with band energies (12 atoms, 24 k-points, bands at 3 k-points, cell with vacuum): 1.9 min on 32 vCPUs (Intel Xeon).", "HSE06 single point with band energies (12 atoms, 48 k-points, bands at 5 k-points): 46 s on 16 vCPUs (AMD EPYC).", "r²SCAN+rVV10+SOC single point with band energies, 2 runs (12 atoms, 18 k-points, cell with vacuum): 11 s (bands at 16 k-points) and 23 s (with a search for the band edges over many further k-points) on 16 vCPUs.", "Together these used 3.3 vCPU-hours."]}}